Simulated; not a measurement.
{"formula": "Ca2Pd3Bi2", "space_group": "C2/m", "property": "optical response and colour of a metal", "method": {"name": "r²SCAN", "program": "dft", "known_error": "In our tests on 21 metals, its reflectance near 633 nm missed the measured one by 4 percentage points in the median, but by 19 to 28 in copper, TiN and AuAl₂, and in an earlier test by 38 in VN."}, "notes": ["The spectrum is that of independent particles, without local fields or spin–orbit coupling. The free electrons' damping isn't calculated, but taken as 0.1 eV. The transitions between bands are smeared by 0.1 eV, and their lifetimes, which would smooth peaks and dips, are left out.", "A reflectance is a flat surface's at normal incidence, and the colour is that of its mirror reflection in daylight. They and ε are means over polarisations. The film is free-standing and has that mean ε, and the sunlight is AM1.5G. The sphere is far smaller than the wavelength, and a value for a range is a mean over photon energy.", "The lowest plasmon is taken as the first energy at which ε₁ rises through zero with an ε₂ under 2, or under 5 if that zero is sharp. The strongest peak of energy loss can lie far higher. Over 8 eV ε₁ often grazes zero, so the plasmon can be many eV wide, and another zero could have counted. Its energy hasn't been tested against measurement."], "values": {"unscreened_plasma_energy_of_free_electrons_eV": 3.79, "least_unscreened_plasma_energy_over_polarisations_eV": 2.61, "polarisation_of_plasmon_and_onset": "in the direction in which the crystal conducts best", "lowest_plasmon_eV": 11.78, "interband_onset_eV": null, "reflectance_percent": {"450 nm": 46, "550 nm": 45, "633 nm": 50, "650 nm": 50}, "permittivity_at_633_nm": {"ε1": -0.35, "ε2": 14}, "interband_ε2": {"0.5 eV": 34, "0.75 eV": 37, "1 eV": 32, "1.25 eV": 20, "1.5 eV": 15, "2 eV": 13, "3 eV": 9.4, "5 eV": 5.5}, "plasmonic_quality_−ε1/ε2_at_633_nm": 0.02, "colour_CIELAB": {"L*": 74, "a*": 3, "b*": 1, "C*": 3}, "sunlight_absorbed_by_an_opaque_piece_percent": 47, "daylight_through_a_10_nm_film_percent": 35, "width_of_hyperbolic_range_eV": 0.0, "absorption_of_a_small_sphere_in_water_um2_per_um3": {"400 to 700 nm": 20, "700 to 1350 nm": 7.0}, "mean_interband_ε2_from_800_to_2500_nm": 28}, "structure": {"cell": {"a": 11.253, "b": 4.401, "c": 7.066, "beta": 112.74}, "sites": [["Ca", "4i", 0.3742, 0, 0.2526], ["Pd", "2a", 0, 0, 0], ["Pd", "4i", 0.1024, 0, 0.431], ["Bi", "4i", 0.3443, 0, 0.7654]], "relaxed_in": "r²SCAN", "starting_structure": "a calculated one from the Alexandria database"}, "ground_state": {"method": "r²SCAN", "program": "dft", "energy_above_hull_meV_per_atom": 72, "magnetic_order": "none"}, "notes_on_the_results": {"notes": ["The free electrons' plasma energy is 3.79 eV (4.7 along b, 3.8 at 51° from c and 2.6 at 28° from a). The plasmon is given for light polarised in the direction in which the crystal conducts best. That polarisation's ε₁ first rises through zero at 2.19 eV, but with an ε₂ of 12 that is too damped to count as a plasmon. The lowest zero that is sharp, or has little loss, is the plasmon at 11.78 eV.", "For light polarised in the direction in which the crystal conducts best, the ε₂ of the transitions between bands is already over 1 at 0.3 eV, the lowest energy that is looked at, so no onset is given. A clear window, in which it stays under 1 just above the plasmon, is looked for only where the plasmon lies under 5 eV.", "At 633 nm, by axis, ε is −5.2 + 14i at 56° from a, −2.4 + 14i along b and 6.5 + 14i at 33° from c. Depending on the polarisation, the reflectance runs from 42 to 56%, a contrast of 14 points.", "The absorption of a small sphere of it in water has no strong, clear peak between 0.5 and 5 eV, but rises to 76 μm² per μm³ by 5 eV. The sphere's plasmon needs ε₁ near −3.5 and a small ε₂.", "From 0.58 eV to 4.38 eV, ε₁ is negative for one polarisation and positive for another, and that is the widest of several such stretches. But to count as hyperbolic it has to be larger in size than ε₂ in both, and no such range is 0.05 eV wide. Within that stretch it comes nearest at 1.68 eV, where ε is −8.8 + 18i at 55° from a and 7.5 + 10i at 33° from c."]}, "run_times": {"this_property": ["r²SCAN single point with independent-particle optics (7 atoms, 400 k-points, 200-point k-mesh for the optics, 124 bands, k·p interpolation between the k-points): 1.7 min on 4 vCPUs (AMD EPYC)."]}}